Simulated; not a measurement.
{"formula": "LiBeN2H5F4", "space_group": "Pna2_1", "property": "infrared spectrum", "method": {"name": "r²SCAN, from the harmonic vibrations at Γ and the Born charges", "program": "dft", "known_error": "In our tests of r²SCAN on 200 measured infrared and Raman lines of 41 crystals, half of the frequencies were within 1.6% and nine in ten within 7%, soft ones worst, but no intensity was compared with a measurement."}, "notes": ["By symmetry, the optical modes are 39A2, seen in Raman spectra alone; and 38A1 + 38B1 + 38B2, seen in both Raman and infrared spectra.", "Only a few kinds of bond are examined in naming a mode's motion, so it may also stretch others.", "The lines are at their harmonic, transverse frequencies. Stability away from Γ wasn't calculated. Intensities are areas, averaged over directions and for a mole of the formula as it's written. A relative one has the largest as 100, and is null where symmetry forbids the line. Brackets give the direction of the field that is absorbed. Only the main shares of the kinetic energy are given.", "Harmonic stretches of bonds to H lie several per cent above the real ones.", "The remaining notes are on the crystal's structure and ground state.", "The gap in r²SCAN is typically 20 to 30% too narrow, by our tests."], "caution": "Some of these results are doubtful; see the notes after them.", "values": {"infrared_active_lines": 114, "strongest_line_cm-1": 3247, "its_intensity_km_per_mol": 555, "total_intensity_km_per_mol": 5988, "highest_polar_longitudinal_frequency_cm-1": 3510, "lines": [{"frequency_cm-1": 60, "symmetry": "A1 (∥ c)", "relative_intensity": 0, "raman_active": true, "kinetic_energy": "F 79%"}, {"frequency_cm-1": 62, "symmetry": "A2", "relative_intensity": null, "raman_active": true, "kinetic_energy": "F 65%, N 24%"}, {"frequency_cm-1": 72, "symmetry": "B1 (∥ a)", "relative_intensity": 1, "raman_active": true, "kinetic_energy": "F 60%, N 26%"}, {"frequency_cm-1": 76, "symmetry": "B2 (∥ b)", "relative_intensity": 0, "raman_active": true, "kinetic_energy": "F 80%"}, {"frequency_cm-1": 82, "symmetry": "B1 (∥ a)", "relative_intensity": 0, "raman_active": true, "kinetic_energy": "F 69%, N 22%"}, {"frequency_cm-1": 87, "symmetry": "A1 (∥ c)", "relative_intensity": 0, "raman_active": true, "kinetic_energy": "F 72%, N 18%"}, {"frequency_cm-1": 92, "symmetry": "A2", "relative_intensity": null, "raman_active": true, "kinetic_energy": "N 41%, F 38%"}, {"frequency_cm-1": 96, "symmetry": "A1 (∥ c)", "relative_intensity": 0, "raman_active": true, "kinetic_energy": "N 55%, F 23%, H 20%", "motion": "shifts NH₂ groups"}, {"frequency_cm-1": 98, "symmetry": "B2 (∥ b)", "relative_intensity": 0, "raman_active": true, "kinetic_energy": "F 83%"}, {"frequency_cm-1": 101, "symmetry": "A2", "relative_intensity": null, "raman_active": true, "kinetic_energy": "F 65%, N 28%"}, {"frequency_cm-1": 106, "symmetry": "B1 (∥ a)", "relative_intensity": 0, "raman_active": true, "kinetic_energy": "F 58%, N 31%"}, {"frequency_cm-1": 112, "symmetry": "A2", "relative_intensity": null, "raman_active": true, "kinetic_energy": "F 82%"}, {"frequency_cm-1": 113, "symmetry": "A1 (∥ c)", "relative_intensity": 2, "raman_active": true, "kinetic_energy": "F 61%, N 30%"}, {"frequency_cm-1": 118, "symmetry": "B2 (∥ b)", "relative_intensity": 2, "raman_active": true, "kinetic_energy": "N 47%, F 36%"}, {"frequency_cm-1": 120, "symmetry": "A2", "relative_intensity": null, "raman_active": true, "kinetic_energy": "F 71%, N 18%"}, {"frequency_cm-1": 124, "symmetry": "B2 (∥ b)", "relative_intensity": 2, "raman_active": true, "kinetic_energy": "F 85%"}, {"frequency_cm-1": 126, "symmetry": "B1 (∥ a)", "relative_intensity": 0, "raman_active": true, "kinetic_energy": "F 64%, N 21%"}, {"frequency_cm-1": 130, "symmetry": "A1 (∥ c)", "relative_intensity": 0, "raman_active": true, "kinetic_energy": "F 78%"}, {"frequency_cm-1": 134, "symmetry": "B2 (∥ b)", "relative_intensity": 3, "raman_active": true, "kinetic_energy": "F 54%, N 31%"}, {"frequency_cm-1": 139, "symmetry": "B1 (∥ a)", "relative_intensity": 0, "raman_active": true, "kinetic_energy": "N 50%, F 30%, H 16%"}, {"frequency_cm-1": 146, "symmetry": "B1 (∥ a)", "relative_intensity": 3, "raman_active": true, "kinetic_energy": "F 75%, N 15%"}, {"frequency_cm-1": 147, "symmetry": "A2", "relative_intensity": null, "raman_active": true, "kinetic_energy": "F 80%"}, {"frequency_cm-1": 158, "symmetry": "B1 (∥ a)", "relative_intensity": 0, "raman_active": true, "kinetic_energy": "F 71%, N 16%"}, {"frequency_cm-1": 165, "symmetry": "A2", "relative_intensity": null, "raman_active": true, "kinetic_energy": "N 67%, F 18%"}, {"frequency_cm-1": 166, "symmetry": "B2 (∥ b)", "relative_intensity": 3, "raman_active": true, "kinetic_energy": "N 47%, F 36%"}, {"frequency_cm-1": 169, "symmetry": "A1 (∥ c)", "relative_intensity": 0, "raman_active": true, "kinetic_energy": "F 57%, N 33%"}, {"frequency_cm-1": 173, "symmetry": "A1 (∥ c)", "relative_intensity": 1, "raman_active": true, "kinetic_energy": "F 50%, N 41%"}, {"frequency_cm-1": 182, "symmetry": "B2 (∥ b)", "relative_intensity": 0, "raman_active": true, "kinetic_energy": "F 76%, N 15%"}, {"frequency_cm-1": 185, "symmetry": "A2", "relative_intensity": null, "raman_active": true, "kinetic_energy": "N 44%, F 35%, H 18%"}, {"frequency_cm-1": 189, "symmetry": "A1 (∥ c)", "relative_intensity": 4, "raman_active": true, "kinetic_energy": "N 58%, F 27%"}, {"frequency_cm-1": 190, "symmetry": "B2 (∥ b)", "relative_intensity": 0, "raman_active": true, "kinetic_energy": "N 53%, F 30%, H 16%", "motion": "shifts NH₃ groups"}, {"frequency_cm-1": 203, "symmetry": "A2", "relative_intensity": null, "raman_active": true, "kinetic_energy": "F 80%"}, {"frequency_cm-1": 206, "symmetry": "B1 (∥ a)", "relative_intensity": 0, "raman_active": true, "kinetic_energy": "N 43%, F 40%"}, {"frequency_cm-1": 206, "symmetry": "A1 (∥ c)", "relative_intensity": 21, "raman_active": true, "kinetic_energy": "N 43%, F 41%"}, {"frequency_cm-1": 215, "symmetry": "B1 (∥ a)", "relative_intensity": 26, "raman_active": true, "kinetic_energy": "N 45%, F 38%, H 17%"}, {"frequency_cm-1": 219, "symmetry": "A2", "relative_intensity": null, "raman_active": true, "kinetic_energy": "N 63%, F 23%"}, {"frequency_cm-1": 227, "symmetry": "A1 (∥ c)", "relative_intensity": 1, "raman_active": true, "kinetic_energy": "N 46%, H 35%, F 19%"}, {"frequency_cm-1": 233, "symmetry": "A2", "relative_intensity": null, "raman_active": true, "kinetic_energy": "N 49%, H 26%, F 20%"}, {"frequency_cm-1": 236, "symmetry": "B2 (∥ b)", "relative_intensity": 0, "raman_active": true, "kinetic_energy": "N 57%, H 23%, F 20%", "motion": "shifts NH₃ groups"}, {"frequency_cm-1": 248, "symmetry": "B1 (∥ a)", "relative_intensity": 0, "raman_active": true, "kinetic_energy": "F 81%"}, {"frequency_cm-1": 250, "symmetry": "A2", "relative_intensity": null, "raman_active": true, "kinetic_energy": "F 63%, H 22%"}, {"frequency_cm-1": 253, "symmetry": "B2 (∥ b)", "relative_intensity": 0, "raman_active": true, "kinetic_energy": "F 90%"}, {"frequency_cm-1": 256, "symmetry": "A1 (∥ c)", "relative_intensity": 2, "raman_active": true, "kinetic_energy": "F 81%"}, {"frequency_cm-1": 268, "symmetry": "B2 (∥ b)", "relative_intensity": 0, "raman_active": true, "kinetic_energy": "F 77%"}, {"frequency_cm-1": 268, "symmetry": "A1 (∥ c)", "relative_intensity": 13, "raman_active": true, "kinetic_energy": "F 74%, H 18%"}, {"frequency_cm-1": 271, "symmetry": "A2", "relative_intensity": null, "raman_active": true, "kinetic_energy": "F 84%"}, {"frequency_cm-1": 276, "symmetry": "B1 (∥ a)", "relative_intensity": 0, "raman_active": true, "kinetic_energy": "F 74%"}, {"frequency_cm-1": 303, "symmetry": "A1 (∥ c)", "relative_intensity": 0, "raman_active": true, "kinetic_energy": "H 58%, F 23%, N 16%"}, {"frequency_cm-1": 306, "symmetry": "A2", "relative_intensity": null, "raman_active": true, "kinetic_energy": "H 41%, F 41%"}, {"frequency_cm-1": 311, "symmetry": "B2 (∥ b)", "relative_intensity": 1, "raman_active": true, "kinetic_energy": "N 66%, H 24%", "motion": "shifts NH₂ groups"}, {"frequency_cm-1": 314, "symmetry": "B1 (∥ a)", "relative_intensity": 3, "raman_active": true, "kinetic_energy": "N 60%, H 22%, F 16%", "motion": "shifts NH₂ groups"}, {"frequency_cm-1": 324, "symmetry": "B1 (∥ a)", "relative_intensity": 1, "raman_active": true, "kinetic_energy": "H 49%, F 37%"}, {"frequency_cm-1": 332, "symmetry": "A1 (∥ c)", "relative_intensity": 0, "raman_active": true, "kinetic_energy": "F 63%, Li 31%"}, {"frequency_cm-1": 334, "symmetry": "A2", "relative_intensity": null, "raman_active": true, "kinetic_energy": "F 37%, Li 26%, H 25%"}, {"frequency_cm-1": 338, "symmetry": "B1 (∥ a)", "relative_intensity": 7, "raman_active": true, "kinetic_energy": "F 71%, Li 19%"}, {"frequency_cm-1": 347, "symmetry": "B2 (∥ b)", "relative_intensity": 0, "raman_active": true, "kinetic_energy": "F 58%, Li 25%"}, {"frequency_cm-1": 352, "symmetry": "B2 (∥ b)", "relative_intensity": 3, "raman_active": true, "kinetic_energy": "H 73%, F 21%", "motion": "turns NH₃ groups"}, {"frequency_cm-1": 361, "symmetry": "A2", "relative_intensity": null, "raman_active": true, "kinetic_energy": "F 75%"}, {"frequency_cm-1": 364, "symmetry": "A1 (∥ c)", "relative_intensity": 13, "raman_active": true, "kinetic_energy": "F 79%"}, {"frequency_cm-1": 366, "symmetry": "B1 (∥ a)", "relative_intensity": 4, "raman_active": true, "kinetic_energy": "F 55%, H 27%"}, {"frequency_cm-1": 368, "symmetry": "B2 (∥ b)", "relative_intensity": 3, "raman_active": true, "kinetic_energy": "F 74%, Li 20%"}, {"frequency_cm-1": 373, "symmetry": "A1 (∥ c)", "relative_intensity": 3, "raman_active": true, "kinetic_energy": "F 69%"}, {"frequency_cm-1": 380, "symmetry": "A2", "relative_intensity": null, "raman_active": true, "kinetic_energy": "F 80%"}, {"frequency_cm-1": 384, "symmetry": "B2 (∥ b)", "relative_intensity": 4, "raman_active": true, "kinetic_energy": "F 78%"}, {"frequency_cm-1": 411, "symmetry": "A2", "relative_intensity": null, "raman_active": true, "kinetic_energy": "H 83%"}, {"frequency_cm-1": 413, "symmetry": "B1 (∥ a)", "relative_intensity": 8, "raman_active": true, "kinetic_energy": "F 66%, Li 26%"}, {"frequency_cm-1": 418, "symmetry": "A1 (∥ c)", "relative_intensity": 6, "raman_active": true, "kinetic_energy": "H 80%"}, {"frequency_cm-1": 426, "symmetry": "B2 (∥ b)", "relative_intensity": 3, "raman_active": true, "kinetic_energy": "F 48%, Li 44%"}, {"frequency_cm-1": 432, "symmetry": "B1 (∥ a)", "relative_intensity": 13, "raman_active": true, "kinetic_energy": "Li 48%, F 39%"}, {"frequency_cm-1": 464, "symmetry": "A1 (∥ c)", "relative_intensity": 0, "raman_active": true, "kinetic_energy": "Li 51%, F 42%"}, {"frequency_cm-1": 467, "symmetry": "A2", "relative_intensity": null, "raman_active": true, "kinetic_energy": "F 53%, Li 35%"}, {"frequency_cm-1": 493, "symmetry": "B1 (∥ a)", "relative_intensity": 4, "raman_active": true, "kinetic_energy": "F 55%, Li 44%"}, {"frequency_cm-1": 496, "symmetry": "A2", "relative_intensity": null, "raman_active": true, "kinetic_energy": "Li 61%, F 38%"}, {"frequency_cm-1": 500, "symmetry": "A1 (∥ c)", "relative_intensity": 20, "raman_active": true, "kinetic_energy": "Li 69%, F 27%"}, {"frequency_cm-1": 501, "symmetry": "B2 (∥ b)", "relative_intensity": 15, "raman_active": true, "kinetic_energy": "Li 73%, F 25%"}, {"frequency_cm-1": 514, "symmetry": "B1 (∥ a)", "relative_intensity": 0, "raman_active": true, "kinetic_energy": "Li 71%, F 27%"}, {"frequency_cm-1": 514, "symmetry": "A2", "relative_intensity": null, "raman_active": true, "kinetic_energy": "Li 68%, F 31%"}, {"frequency_cm-1": 531, "symmetry": "B2 (∥ b)", "relative_intensity": 13, "raman_active": true, "kinetic_energy": "Li 76%, F 20%"}, {"frequency_cm-1": 535, "symmetry": "A1 (∥ c)", "relative_intensity": 13, "raman_active": true, "kinetic_energy": "Li 75%, F 24%"}, {"frequency_cm-1": 568, "symmetry": "A1 (∥ c)", "relative_intensity": 0, "raman_active": true, "kinetic_energy": "F 96%"}, {"frequency_cm-1": 575, "symmetry": "B2 (∥ b)", "relative_intensity": 0, "raman_active": true, "kinetic_energy": "F 86%"}, {"frequency_cm-1": 613, "symmetry": "A2", "relative_intensity": null, "raman_active": true, "kinetic_energy": "F 62%, Li 35%"}, {"frequency_cm-1": 613, "symmetry": "B1 (∥ a)", "relative_intensity": 0, "raman_active": true, "kinetic_energy": "F 49%, Li 29%, H 15%"}, {"frequency_cm-1": 628, "symmetry": "B1 (∥ a)", "relative_intensity": 4, "raman_active": true, "kinetic_energy": "H 65%", "motion": "turns NH₂ groups"}, {"frequency_cm-1": 637, "symmetry": "B2 (∥ b)", "relative_intensity": 5, "raman_active": true, "kinetic_energy": "H 80%", "motion": "turns NH₂ groups"}, {"frequency_cm-1": 754, "symmetry": "B1 (∥ a)", "relative_intensity": 67, "raman_active": true, "kinetic_energy": "Be 81%, F 15%", "motion": "stretches Be–F"}, {"frequency_cm-1": 754, "symmetry": "A1 (∥ c)", "relative_intensity": 16, "raman_active": true, "kinetic_energy": "Be 82%", "motion": "stretches Be–F"}, {"frequency_cm-1": 770, "symmetry": "B2 (∥ b)", "relative_intensity": 0, "raman_active": true, "kinetic_energy": "Be 82%, F 16%", "motion": "stretches Be–F"}, {"frequency_cm-1": 773, "symmetry": "A2", "relative_intensity": null, "raman_active": true, "kinetic_energy": "Be 82%, F 15%", "motion": "stretches Be–F"}, {"frequency_cm-1": 798, "symmetry": "A1 (∥ c)", "relative_intensity": 61, "raman_active": true, "kinetic_energy": "Be 82%, F 17%", "motion": "stretches Be–F"}, {"frequency_cm-1": 814, "symmetry": "A2", "relative_intensity": null, "raman_active": true, "kinetic_energy": "Be 81%, F 17%", "motion": "stretches Be–F"}, {"frequency_cm-1": 815, "symmetry": "B1 (∥ a)", "relative_intensity": 8, "raman_active": true, "kinetic_energy": "Be 78%, F 16%", "motion": "stretches Be–F"}, {"frequency_cm-1": 819, "symmetry": "B2 (∥ b)", "relative_intensity": 11, "raman_active": true, "kinetic_energy": "Be 80%, F 19%", "motion": "stretches Be–F"}, {"frequency_cm-1": 847, "symmetry": "A1 (∥ c)", "relative_intensity": 1, "raman_active": true, "kinetic_energy": "Be 81%, F 17%", "motion": "stretches Be–F"}, {"frequency_cm-1": 848, "symmetry": "B2 (∥ b)", "relative_intensity": 72, "raman_active": true, "kinetic_energy": "Be 80%, F 18%", "motion": "stretches Be–F"}, {"frequency_cm-1": 891, "symmetry": "B1 (∥ a)", "relative_intensity": 0, "raman_active": true, "kinetic_energy": "Be 79%, F 19%", "motion": "stretches Be–F"}, {"frequency_cm-1": 893, "symmetry": "A2", "relative_intensity": null, "raman_active": true, "kinetic_energy": "Be 79%, F 20%", "motion": "stretches Be–F"}, {"frequency_cm-1": 1002, "symmetry": "B2 (∥ b)", "relative_intensity": 6, "raman_active": true, "kinetic_energy": "N 81%, H 19%", "motion": "stretches N–N"}, {"frequency_cm-1": 1005, "symmetry": "A2", "relative_intensity": null, "raman_active": true, "kinetic_energy": "N 81%, H 18%", "motion": "stretches N–N"}, {"frequency_cm-1": 1005, "symmetry": "A1 (∥ c)", "relative_intensity": 4, "raman_active": true, "kinetic_energy": "N 82%, H 18%", "motion": "stretches N–N"}, {"frequency_cm-1": 1005, "symmetry": "B1 (∥ a)", "relative_intensity": 0, "raman_active": true, "kinetic_energy": "N 83%, H 17%", "motion": "stretches N–N"}, {"frequency_cm-1": 1128, "symmetry": "B2 (∥ b)", "relative_intensity": 6, "raman_active": true, "kinetic_energy": "H 86%"}, {"frequency_cm-1": 1135, "symmetry": "B1 (∥ a)", "relative_intensity": 4, "raman_active": true, "kinetic_energy": "H 87%", "motion": "turns NH₃ groups"}, {"frequency_cm-1": 1139, "symmetry": "A2", "relative_intensity": null, "raman_active": true, "kinetic_energy": "H 83%, N 17%"}, {"frequency_cm-1": 1141, "symmetry": "A1 (∥ c)", "relative_intensity": 4, "raman_active": true, "kinetic_energy": "H 83%, N 17%"}, {"frequency_cm-1": 1146, "symmetry": "A1 (∥ c)", "relative_intensity": 4, "raman_active": true, "kinetic_energy": "H 93%", "motion": "turns NH₃ groups"}, {"frequency_cm-1": 1146, "symmetry": "A2", "relative_intensity": null, "raman_active": true, "kinetic_energy": "H 94%", "motion": "turns NH₃ groups"}, {"frequency_cm-1": 1178, "symmetry": "B2 (∥ b)", "relative_intensity": 3, "raman_active": true, "kinetic_energy": "H 89%", "motion": "turns NH₃ groups"}, {"frequency_cm-1": 1180, "symmetry": "B1 (∥ a)", "relative_intensity": 0, "raman_active": true, "kinetic_energy": "H 88%", "motion": "turns NH₃ groups"}, {"frequency_cm-1": 1282, "symmetry": "A1 (∥ c)", "relative_intensity": 0, "raman_active": true, "kinetic_energy": "H 74%, N 25%"}, {"frequency_cm-1": 1283, "symmetry": "A2", "relative_intensity": null, "raman_active": true, "kinetic_energy": "H 74%, N 25%"}, {"frequency_cm-1": 1291, "symmetry": "B1 (∥ a)", "relative_intensity": 0, "raman_active": true, "kinetic_energy": "H 75%, N 25%"}, {"frequency_cm-1": 1294, "symmetry": "B2 (∥ b)", "relative_intensity": 2, "raman_active": true, "kinetic_energy": "H 75%, N 25%"}, {"frequency_cm-1": 1463, "symmetry": "A1 (∥ c)", "relative_intensity": 3, "raman_active": true, "kinetic_energy": "H 80%, N 20%", "motion": "turns NH₂ groups"}, {"frequency_cm-1": 1469, "symmetry": "A2", "relative_intensity": null, "raman_active": true, "kinetic_energy": "H 80%, N 20%", "motion": "turns NH₂ groups"}, {"frequency_cm-1": 1477, "symmetry": "B1 (∥ a)", "relative_intensity": 8, "raman_active": true, "kinetic_energy": "H 82%, N 18%", "motion": "turns NH₂ groups"}, {"frequency_cm-1": 1480, "symmetry": "B2 (∥ b)", "relative_intensity": 1, "raman_active": true, "kinetic_energy": "H 82%, N 18%", "motion": "turns NH₂ groups"}, {"frequency_cm-1": 1575, "symmetry": "A1 (∥ c)", "relative_intensity": 1, "raman_active": true, "kinetic_energy": "H 90%", "motion": "bends NH₃ groups"}, {"frequency_cm-1": 1577, "symmetry": "B2 (∥ b)", "relative_intensity": 8, "raman_active": true, "kinetic_energy": "H 90%", "motion": "bends NH₃ groups"}, {"frequency_cm-1": 1578, "symmetry": "A2", "relative_intensity": null, "raman_active": true, "kinetic_energy": "H 90%", "motion": "bends NH₃ groups"}, {"frequency_cm-1": 1582, "symmetry": "B1 (∥ a)", "relative_intensity": 8, "raman_active": true, "kinetic_energy": "H 89%", "motion": "bends NH₃ groups"}, {"frequency_cm-1": 1633, "symmetry": "A2", "relative_intensity": null, "raman_active": true, "kinetic_energy": "H 95%", "motion": "bends NH₃ groups"}, {"frequency_cm-1": 1633, "symmetry": "A1 (∥ c)", "relative_intensity": 5, "raman_active": true, "kinetic_energy": "H 96%", "motion": "bends NH₃ groups"}, {"frequency_cm-1": 1638, "symmetry": "B2 (∥ b)", "relative_intensity": 0, "raman_active": true, "kinetic_energy": "H 96%", "motion": "bends NH₃ groups"}, {"frequency_cm-1": 1639, "symmetry": "B1 (∥ a)", "relative_intensity": 0, "raman_active": true, "kinetic_energy": "H 96%", "motion": "bends NH₃ groups"}, {"frequency_cm-1": 1674, "symmetry": "A1 (∥ c)", "relative_intensity": 11, "raman_active": true, "kinetic_energy": "H 97%", "motion": "bends NH₃ groups"}, {"frequency_cm-1": 1676, "symmetry": "A2", "relative_intensity": null, "raman_active": true, "kinetic_energy": "H 97%", "motion": "bends NH₃ groups"}, {"frequency_cm-1": 1676, "symmetry": "B2 (∥ b)", "relative_intensity": 1, "raman_active": true, "kinetic_energy": "H 97%", "motion": "bends NH₃ groups"}, {"frequency_cm-1": 1684, "symmetry": "B1 (∥ a)", "relative_intensity": 0, "raman_active": true, "kinetic_energy": "H 97%", "motion": "bends NH₃ groups"}, {"frequency_cm-1": 1693, "symmetry": "B1 (∥ a)", "relative_intensity": 5, "raman_active": true, "kinetic_energy": "H 96%"}, {"frequency_cm-1": 1697, "symmetry": "B2 (∥ b)", "relative_intensity": 0, "raman_active": true, "kinetic_energy": "H 97%"}, {"frequency_cm-1": 1699, "symmetry": "A1 (∥ c)", "relative_intensity": 0, "raman_active": true, "kinetic_energy": "H 97%", "motion": "bends NH₂ groups"}, {"frequency_cm-1": 1710, "symmetry": "A2", "relative_intensity": null, "raman_active": true, "kinetic_energy": "H 97%"}, {"frequency_cm-1": 3193, "symmetry": "A1 (∥ c)", "relative_intensity": 88, "raman_active": true, "kinetic_energy": "H 94%", "motion": "stretches N–H"}, {"frequency_cm-1": 3193, "symmetry": "A2", "relative_intensity": null, "raman_active": true, "kinetic_energy": "H 94%", "motion": "stretches N–H"}, {"frequency_cm-1": 3234, "symmetry": "B2 (∥ b)", "relative_intensity": 54, "raman_active": true, "kinetic_energy": "H 95%", "motion": "stretches N–H"}, {"frequency_cm-1": 3237, "symmetry": "B1 (∥ a)", "relative_intensity": 2, "raman_active": true, "kinetic_energy": "H 95%", "motion": "stretches N–H"}, {"frequency_cm-1": 3247, "symmetry": "A2", "relative_intensity": null, "raman_active": true, "kinetic_energy": "H 94%", "motion": "stretches N–H"}, {"frequency_cm-1": 3247, "symmetry": "A1 (∥ c)", "relative_intensity": 100, "raman_active": true, "kinetic_energy": "H 94%", "motion": "stretches N–H"}, {"frequency_cm-1": 3265, "symmetry": "B2 (∥ b)", "relative_intensity": 4, "raman_active": true, "kinetic_energy": "H 92%", "motion": "stretches N–H"}, {"frequency_cm-1": 3269, "symmetry": "B1 (∥ a)", "relative_intensity": 8, "raman_active": true, "kinetic_energy": "H 92%", "motion": "stretches N–H"}, {"frequency_cm-1": 3287, "symmetry": "A1 (∥ c)", "relative_intensity": 48, "raman_active": true, "kinetic_energy": "H 93%", "motion": "stretches N–H"}, {"frequency_cm-1": 3295, "symmetry": "B1 (∥ a)", "relative_intensity": 81, "raman_active": true, "kinetic_energy": "H 93%", "motion": "stretches N–H"}, {"frequency_cm-1": 3299, "symmetry": "A2", "relative_intensity": null, "raman_active": true, "kinetic_energy": "H 93%", "motion": "stretches N–H"}, {"frequency_cm-1": 3301, "symmetry": "B2 (∥ b)", "relative_intensity": 22, "raman_active": true, "kinetic_energy": "H 94%", "motion": "stretches N–H"}, {"frequency_cm-1": 3341, "symmetry": "B1 (∥ a)", "relative_intensity": 18, "raman_active": true, "kinetic_energy": "H 93%", "motion": "stretches N–H"}, {"frequency_cm-1": 3342, "symmetry": "A1 (∥ c)", "relative_intensity": 36, "raman_active": true, "kinetic_energy": "H 93%", "motion": "stretches N–H antisymmetrically"}, {"frequency_cm-1": 3346, "symmetry": "B2 (∥ b)", "relative_intensity": 22, "raman_active": true, "kinetic_energy": "H 92%", "motion": "stretches N–H antisymmetrically"}, {"frequency_cm-1": 3352, "symmetry": "A2", "relative_intensity": null, "raman_active": true, "kinetic_energy": "H 92%", "motion": "stretches N–H antisymmetrically"}, {"frequency_cm-1": 3503, "symmetry": "B1 (∥ a)", "relative_intensity": 30, "raman_active": true, "kinetic_energy": "H 93%", "motion": "stretches N–H"}, {"frequency_cm-1": 3507, "symmetry": "B2 (∥ b)", "relative_intensity": 2, "raman_active": true, "kinetic_energy": "H 93%", "motion": "stretches N–H"}, {"frequency_cm-1": 3508, "symmetry": "A1 (∥ c)", "relative_intensity": 3, "raman_active": true, "kinetic_energy": "H 93%", "motion": "stretches N–H"}, {"frequency_cm-1": 3511, "symmetry": "A2", "relative_intensity": null, "raman_active": true, "kinetic_energy": "H 93%", "motion": "stretches N–H"}]}, "structure": {"cell": {"a": 9.789, "b": 8.807, "c": 5.046}, "sites": [["Li", "4a", 0.1817, 0.0635, 0], ["Be", "4a", 0.158, 0.8712, 0.4995], ["N", "4a", 0.0222, 0.5868, 0.9861], ["N", "4a", 0.0562, 0.275, 0.4916], ["H", "4a", 0.0099, 0.5397, 0.8009], ["H", "4a", 0.0265, 0.1986, 0.349], ["H", "4a", 0.0463, 0.2265, 0.6766], ["H", "4a", 0.122, 0.6174, 0.0039], ["H", "4a", 0.1575, 0.3009, 0.4593], ["F", "4a", -0.0025, 0.8587, 0.4821], ["F", "4a", 0.195, 0.8868, 0.8003], ["F", "4a", 0.2029, 0.015, 0.3496], ["F", "4a", 0.2215, 0.7274, 0.3803]], "relaxed_in": "r²SCAN", "starting_structure": "a measured one from the Crystallography Open Database"}, "ground_state": {"method": "r²SCAN", "program": "dft", "energy_above_hull_meV_per_atom": 107, "magnetic_order": "none"}, "notes_on_the_results": {"notes": ["The second strongest line, at 3193 cm⁻¹, is 88% as strong as the strongest, so a small error could make them change places.", "The Born charges, as means over directions and each element's atoms, are 1.03 for Li, 1.77 for Be, −0.41 for N, 0.42 for H and −1.02 for F. A line's dipole needn't follow from the mean Born charges, since their principal values run from −0.85 to −0.04 for N, from 0.11 to 0.95 for H and from −1.34 to −0.80 for F."]}, "run_times": {"this_property": ["r²SCAN DFPT Γ-point phonons, permittivity and Born charges with their ground state (52 atoms, 24 k-points, further k-points of its own for the field's response): 70 s on 16 vCPUs (AMD EPYC)."]}}